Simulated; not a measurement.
{"material": "amorphous In₂₀Ge₁₇Te₆₃", "nominal_atomic_percent": {"Ge": 17.0, "In": 20.0, "Te": 63.0}, "how_its_cells_were_made": "A learned potential (a NEP) cooled 6 melts of about 100 atoms (starting temperature 1200 K) at 0.7 K/ps, under 0.3 GPa, and another, PET-MAD, annealed them. VASP, in r²SCAN+rVV10 without spin, then relaxed each glass's atoms and volume at 0 K. The melts were cooled under a load, which was chosen to bring six trial glasses near their measured densities. So fast a quench leaves more disorder than a real glass has, and the composition may really crystallise or unmix.", "cell": "Number 4 of 6. One cell's values scatter about the glass's.", "atoms_in_the_cell": {"Ge": 17, "In": 20, "Te": 63}, "structure": {"method": "A learned potential's quench, last relaxed in r²SCAN+rVV10 by our DFT code.", "cubic_cell_side_angstrom": 15.085, "positions_angstrom": {"Ge": [[5.78, 1.57, 0.43], [0.18, 6.92, 12.65], [10.52, 3.54, 3.27], [4.13, 11.01, 8.56], [12.93, 4.92, 10.58], [8.42, 13.5, 0.57], [1.86, 1.55, 14.06], [7.43, 5.21, 1.1], [3.45, 14.58, 7.87], [11.95, 7.26, 13.3], [7.87, 7.2, 4.25], [4.34, 2.0, 11.72], [12.81, 6.39, 5.89], [5.51, 7.29, 7.66], [9.66, 13.77, 5.69], [14.59, 4.85, 13.89], [7.62, 12.47, 9.18]], "In": [[2.82, 10.28, 12.33], [9.39, 2.59, 13.97], [2.49, 2.52, 5.17], [13.77, 1.85, 5.67], [11.04, 9.76, 1.58], [7.78, 7.76, 9.01], [10.49, 10.53, 12.37], [1.01, 13.86, 10.84], [5.68, 12.46, 5.2], [2.8, 6.7, 4.45], [14.95, 9.73, 3.91], [5.36, 3.13, 8.57], [4.1, 6.5, 11.14], [13.12, 1.12, 13.29], [14.8, 7.18, 1.3], [11.84, 11.8, 8.92], [9.71, 4.84, 7.19], [13.04, 12.84, 5.18], [6.59, 9.65, 1.64], [4.46, 12.54, 0.65]], "Te": [[8.98, 2.92, 5.27], [4.08, 3.18, 14.15], [13.25, 1.32, 1.02], [11.04, 2.27, 11.82], [6.84, 2.98, 2.34], [9.83, 8.55, 14.36], [3.23, 14.77, 12.63], [10.23, 1.62, 1.4], [12.44, 4.42, 7.94], [6.7, 1.84, 10.67], [0.91, 4.69, 0.93], [3.2, 7.62, 8.78], [3.45, 4.28, 3.3], [0.22, 9.85, 6.67], [10.76, 11.37, 6.19], [7.38, 0.31, 13.86], [12.83, 8.83, 7.33], [7.65, 4.75, 13.67], [10.38, 13.01, 13.81], [14.86, 6.92, 10.15], [9.56, 7.52, 6.39], [4.62, 14.98, 1.99], [6.03, 4.95, 6.63], [5.57, 7.04, 1.31], [0.58, 6.39, 6.34], [4.79, 1.25, 6.47], [12.86, 0.87, 8.15], [14.2, 8.85, 14.16], [4.99, 13.45, 9.64], [2.65, 7.55, 13.36], [8.83, 14.79, 8.02], [0.87, 3.73, 7.11], [1.53, 0.82, 8.95], [6.83, 11.49, 14.55], [12.94, 10.34, 11.07], [14.06, 13.45, 7.77], [13.78, 13.69, 12.32], [6.49, 7.82, 11.87], [0.21, 2.85, 12.29], [12.75, 8.05, 3.15], [12.15, 5.1, 14.84], [1.06, 0.88, 1.33], [6.9, 10.86, 7.13], [8.58, 5.06, 9.78], [12.18, 12.24, 0.93], [10.52, 14.04, 10.09], [5.0, 8.36, 5.35], [7.56, 14.24, 4.18], [9.19, 10.08, 9.84], [5.46, 10.34, 11.22], [2.08, 12.1, 14.37], [0.82, 0.37, 4.51], [8.74, 9.72, 3.4], [11.53, 15.04, 4.35], [13.02, 3.94, 3.86], [2.96, 12.65, 6.19], [9.74, 5.89, 2.23], [4.48, 11.0, 3.04], [3.18, 3.93, 10.26], [1.51, 11.19, 10.0], [1.94, 8.53, 2.43], [10.77, 6.55, 10.92], [14.53, 12.27, 2.9]]}}, "density": {"method": "The volume that VASP's r²SCAN+rVV10 gave after the learned potential's quench.", "known_error": "It was about 4% under the measured density in 32 chalcogenide glasses and films.", "g_per_cm3": 5.6}, "thermal_conductivity": {"method": "Calculated by the harmonic theory of Allen and Feldman, in r²SCAN+rVV10 without spin, by our plane-wave PAW DFT code. That relaxed the cell's atoms again at its volume, to 0.003 eV/Å, and found its force constants by perturbation theory, at 300 eV and Γ. They were interpolated to 4×4×4 wavevectors, with the long-ranged forces of the Born charges. A mode's diffusivity sums its couplings to the others by the heat flux, and we gave that sum's delta function a Gaussian's standard deviation of 0.29 meV, which is four spacings of the lower half of the modes. The modes have Bose–Einstein statistics, and the structure is frozen at every temperature. Anharmonicity, the long free paths of sound waves, any electrons' heat and a film's interfaces are left out.", "known_error": "It usually reads low, and it failed its check on changes. For about 35 chalcogenide glasses and films at room temperature, it gave a median of about 0.75 of the measured value, and 0.6 to 1.15 for eight in ten. Most bulk selenides read about 0.7, as did Ge₂Sb₂Te₅, the best-measured film, while one laboratory's films and two Te-rich glasses mostly read high. It followed the changes among bulk Ge–Ga–Se glasses, but among like tellurides it did worse than assuming none. Other temperatures are unchecked, and many such glasses soften or crystallise below 600 K.", "at_300_k_w_per_m_k": 0.131, "along_x_y_and_z_at_300_k_w_per_m_k": [0.131, 0.133, 0.129], "by_temperature_w_per_m_k": {"100 K": 0.123, "150 K": 0.128, "200 K": 0.13, "250 K": 0.131, "300 K": 0.131, "400 K": 0.131, "500 K": 0.132, "600 K": 0.132}}, "dielectric_response": {"method": "Perturbation theory in r²SCAN+rVV10 by our DFT code, on one shifted k-point, with the ions' part from the harmonic modes at Γ. One soft mode can dominate that part in a cell.", "known_error": "These weren't checked against measurements, and defect levels in a quenched cell's gap can inflate them. In 99 chalcogenide cells the electronic constant was a median 6% above that of a method in VASP, and the static one 9%. In this cell, the program warned that the k-points may be too few for this response.", "electronic_dielectric_constant": 14.5, "static_dielectric_constant": 27.9, "mean_born_charges_e": {"Ge": 2.17, "In": 2.82, "Te": -1.48}}, "run_times": ["r²SCAN+rVV10 relaxation, perturbation theory with a field and Allen–Feldman sums in our DFT code (100 atoms): 2,655 s on 16 vCPUs (AMD EPYC)."]}